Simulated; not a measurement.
{"formula": "Cr2P2O7", "space_group": "C2/c", "property": "relaxed structure and formation energy", "method": {"name": "r²SCAN+U (U = 1 eV on Cr)", "program": "dft", "known_error": "On oxides and halides with a U in our tests, it missed measured formation enthalpies by 0.03 eV per atom and volumes by 1% on average. Its competing phases and elements may have used any of our builds. Put on one zero, their energies agreed within 0.13 meV per atom in nine of ten, but about one magnetic run in fifty ended in another state."}, "notes": ["A learned potential took the relaxation's first steps, and DFT finished it. No distortion of lower symmetry was looked for, except any that an order of spins or orbitals brings, so the crystal may be unstable against one.", "The hull is built from a list of measured and predicted phases of these elements, in the same method. Most of those were relaxed by a learned potential and then loosely by DFT, which in a few left the potential's cell as it was.", "The energies of the metals with a U, and of O₂, F₂ and Cl₂, each have a shift that is fitted to measured formation enthalpies.", "A label such as Cr1 counts that element's sites, in the structure's order.", "The formation energy is relative to Cr's fitted energy, black P (measured enthalpies usually start from red P or else from white P, which lies higher) and O₂'s fitted energy.", "In our tests on oxides, the gap in r²SCAN with a U missed measured ones by 0.5 eV on average, and was about as often too wide as too narrow.", "r²SCAN+U can choose the wrong magnetic order, or give one to a crystal that really has none."], "caution": "Some of these results are doubtful; see the notes after them.", "values": {"formation_energy_eV_per_atom": -2.333, "energy_above_hull_meV_per_atom": 39, "band_gap_eV": 2.22, "gap_is_direct": false, "least_direct_gap_eV": 2.24, "density_g_per_cm3": 3.52, "volume_Å3_per_atom": 11.92, "magnetic_order": "antiferromagnetic", "kind_of_order_is_decided_in_this_method": true, "net_moment_μB_per_formula_unit": 0.0, "dimensions_of_bonding": 3, "is_polar": false, "nearest_neighbours_Å": {"P–O": 1.49, "Cr–O": 1.97}, "neighbours": {"Cr1 and Cr3": "5 O (4 at 1.97 to 2.08 and 1 at 2.40 to 2.57 Å) [more O from 3.05 Å]", "Cr2": "6 O (4 at 2.03 to 2.10 and 2 at 2.42 to 2.49 Å) [CrO₆ octahedron, uneven bonds, angles 80 to 110°]", "P1, P2 and P3": "4 O at 1.49 to 1.61 Å", "O1 and O8": "2 P at 1.60 to 1.61 Å (138 to 143° apart)", "O2, O7 and O9": "1 P at 1.54 Å and 2 Cr at 2.05 to 2.10 Å", "O3 and O6": "1 P at 1.49 to 1.50 Å and 1 Cr at 1.97 to 1.99 Å (P–O–Cr 155 to 158°)", "O4, O5, O10 and O11": "1 P at 1.51 to 1.52 Å and 2 Cr (1 at 2.02 to 2.03 and 1 at 2.40 to 2.57 Å)"}, "shortest_distances_of_other_pairs_Å": {"Cr–Cr": 3.14}, "lowest_mixture_of_other_formulas": [{"formula": "CrPO4", "space_group": "Imma", "share_of_atoms": 0.873, "formation_energy_eV_per_atom": -2.47, "structure_is_from": "the Materials Project"}, {"formula": "Cr2O3", "space_group": "R-3c", "share_of_atoms": 0.091, "formation_energy_eV_per_atom": -2.375, "structure_is_from": "the Materials Project"}, {"formula": "P", "share_of_atoms": 0.036}], "energy_above_that_mixture_meV_per_atom": 39}, "measured": ["Measured at 140 K: a = 20.178 Å, b = 8.407 Å, c = 9.279 Å and β = 97.11° (Palatinus et al., Acta Crystallographica B, 2006; COD 2100551). The relaxed volume is 0.7% larger. In the measured cell, the relaxed fractional coordinates put every atom within 0.07 Å of its measured place.", "Measured: volume 11.83 Å³/atom (140 K, diffraction)."], "structure": {"cell": {"a": 20.248, "b": 8.368, "c": 9.34, "beta": 96.26}, "sites": [["Cr", "8f", 0.0105, 0.1873, 0.0232], ["Cr", "8f", 0.1638, 0.3149, 0.1597], ["Cr", "8f", 0.179, 0.3124, 0.6902], ["P", "8f", 0.0625, 0.4813, 0.8526], ["P", "8f", 0.1064, 0.0133, 0.3238], ["P", "8f", 0.2327, 0.0172, 0.5314], ["O", "4e", 0, 0.5869, 0.25], ["O", "8f", 0.0445, 0.0017, 0.406], ["O", "8f", 0.0474, 0.3573, 0.4097], ["O", "8f", 0.0755, 0.3522, 0.9664], ["O", "8f", 0.0987, 0.1468, 0.2135], ["O", "8f", 0.1236, 0.1447, 0.764], ["O", "8f", 0.1204, 0.4913, 0.7582], ["O", "8f", 0.1638, 0.0697, 0.445], ["O", "8f", 0.2163, 0.4964, 0.5789], ["O", "8f", 0.2267, 0.1408, 0.1068], ["O", "8f", 0.248, 0.1563, 0.6337]], "relaxed_in": "r²SCAN+U (U = 1 eV on Cr)", "before_relaxation": {"source": "a measured one from the Crystallography Open Database", "space_group": "C2/c", "cell": {"a": 20.178, "b": 8.407, "c": 9.279, "beta": 97.11}, "sites": [["Cr", "8f", 0.0097, 0.1881, 0.0217], ["Cr", "8f", 0.1642, 0.3145, 0.161], ["Cr", "8f", 0.1782, 0.3114, 0.6891], ["P", "8f", 0.0637, 0.482, 0.8544], ["P", "8f", 0.1051, 0.0127, 0.3215], ["P", "8f", 0.2336, 0.0164, 0.5319], ["O", "4e", 0, 0.5833, 0.25], ["O", "8f", 0.0442, 0.0016, 0.4057], ["O", "8f", 0.0498, 0.3584, 0.4151], ["O", "8f", 0.0766, 0.3512, 0.9677], ["O", "8f", 0.0973, 0.147, 0.2122], ["O", "8f", 0.1211, 0.1437, 0.7584], ["O", "8f", 0.121, 0.4916, 0.7593], ["O", "8f", 0.164, 0.067, 0.4428], ["O", "8f", 0.2155, 0.4958, 0.5774], ["O", "8f", 0.2282, 0.1404, 0.1087], ["O", "8f", 0.2483, 0.1559, 0.635]]}}, "notes_on_the_results": {"notes": ["Through their 5 O, Cr1 and Cr3 each share edges with 2 Cr, and corners with 5 P. Through its 6 O, Cr2 shares edges with 3 Cr, and corners with 6 P. Through their 4 O, P1 and P2 each share corners with 5 Cr and 1 P (P–O–P 138 to 143°). Through its 4 O, P3 shares corners with 6 Cr and 1 P (P–O–P 143°).", "Another structure of this formula, one built by analogy in space group C2/m, lies 7 meV per atom above the crystal.", "The relaxed crystal is itself among the listed phases, one from the Materials Project, and the Materials Project or the COD lists a sample in its space group.", "Occupations of the d shells' natural orbitals, out of 1 for each spin, with U = 1 eV on Cr: Cr1, majority 0.99 × 2, 0.98, 0.95, 0.21 and minority 0.15, 0.06, 0.05, 0.04, 0.03; Cr2, majority 0.99 × 2, 0.98, 0.97, 0.19 and minority 0.14, 0.07, 0.05, 0.04, 0.03; Cr3, majority 0.99 × 2, 0.98, 0.95, 0.21 and minority 0.16, 0.06, 0.05, 0.04, 0.03.", "The electrons with a U may settle in several states, and this is the lowest that a search found in this cell.", "The band gap is indirect, from the zone-boundary point k = (0.5, 0.5, 0) to Γ. The least direct gap lies at Γ. Here k is in the reciprocal axes of the conventional cell."]}, "run_times": {"relaxation_and_ground_state": ["The learned potential PET-OMat, first guess at the structure, which DFT may not use (66 atoms): 29 s on 4 vCPUs (AMD EPYC).", "r²SCAN+U single point, 82 runs (spin-polarised): from 17 s (66 atoms, 15 k-points, light settings) to 2.1 min (66 atoms, 50 k-points) on 16 vCPUs (AMD EPYC), summing to 46 min.", "r²SCAN+U search for the lowest filling of the orbitals, 2 runs (66 atoms, 6 k-points, spin-polarised, light settings): 36 s to 2.5 min each on 16 vCPUs (AMD EPYC).", "r²SCAN+U relaxation, 4 runs (66 atoms, spin-polarised): from 53 s (15 k-points, 7 steps) to 4.3 min (50 k-points, 6 steps) on 16 vCPUs (AMD EPYC), summing to 9.8 min.", "r²SCAN+U single point with band energies, 2 runs (66 atoms, 50 k-points, spin-polarised): 1.7 min (bands at 12 k-points) and 3.1 min (bands at 42 k-points) on 16 vCPUs (AMD EPYC).", "Together these used 17 vCPU-hours."]}}